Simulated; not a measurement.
{"formula": "C8H12O6P2", "space_group": "P2_1/c", "property": "relaxed structure and formation energy", "method": {"name": "r²SCAN+rVV10", "program": "dft", "known_error": "On molecular and organic crystals with hydrogen in our tests, none with a Hubbard U, it put 14 formation energies 0.1 eV per atom below their measured enthalpies, and made volumes 5% too small, on average. Its competing phases and elements may have used any of our builds. Put on one zero, their energies agreed within 0.13 meV per atom in nine of ten, but about one magnetic run in fifty ended in another state."}, "notes": ["The hull is built from a list of measured and predicted phases of these elements, in the same method. Most of those were relaxed by a learned potential and then loosely by DFT, which in a few left the potential's cell as it was.", "The formation energy leaves out zero-point energy, which matters with so much hydrogen.", "The cohesive energy is relative to free atoms, and not to free molecules.", "An organic compound can lie far above the hull and still keep, since its bonds change only over high barriers.", "The groups are judged by their atoms' distances, and leave out bonds to metals.", "A label such as C1 counts that element's sites, in the structure's order.", "The formation energy is relative to graphite, H₂ molecules, black P (measured enthalpies usually start from red P or else from white P, which lies higher) and O₂ molecules.", "Our list of phases has no other structure of this formula, so none was compared.", "In a crystal of molecules, the gap in r²SCAN+rVV10 was typically 35 to 45% narrower than by G₀W₀ in our tests."], "values": {"formation_energy_eV_per_atom": -0.737, "energy_above_hull_meV_per_atom": 65, "cohesive_energy_eV_per_atom": 4.8, "band_gap_eV": 4.7, "gap_is_direct": false, "least_direct_gap_eV": 4.74, "density_g_per_cm3": 1.7, "volume_Å3_per_atom": 9.27, "magnetic_order": "none", "covalent_groups_of_non_metals_per_formula_unit": {"C8H12O6P2": 1}, "dimensions_of_bonding": 0, "is_polar": false, "nearest_neighbours_Å": {"H–O": 1.01, "C–H": 1.08, "C–C": 1.39, "P–O": 1.5}, "neighbours": {"C1 and C3": "1 H at 1.08 Å and 2 C at 1.39 to 1.40 Å (C–C–C 121°)", "C2": "3 C (1 at 1.39, 1 at 1.40 and 1 at 1.51 Å)", "C4": "2 H at 1.09 Å (108° apart), 1 C at 1.51 Å and 1 P at 1.79 Å (C–C–P 112°)", "H1, H2, H3 and H4": "1 C at 1.08 to 1.09 Å", "H5 and H6": "1 O at 1.01 Å, facing 1 O at 1.53 to 1.60 Å (O–H···O 168 to 170°)", "P": "3 O (1 at 1.50, 1 at 1.56 and 1 at 1.57 Å) and 1 C at 1.79 Å", "O1 and O3": "1 H at 1.01 Å and 1 P at 1.56 to 1.57 Å", "O2": "1 P at 1.50 Å"}, "lowest_mixture_of_other_formulas": [{"formula": "CH5PO3", "space_group": "P2_1/c", "share_of_atoms": 0.714, "formation_energy_eV_per_atom": -1.091, "structure_is_from": "the Materials Project"}, {"formula": "C", "share_of_atoms": 0.196}, {"formula": "CH4", "space_group": "I-43m", "share_of_atoms": 0.089, "formation_energy_eV_per_atom": -0.258, "structure_is_from": "the Materials Project"}], "energy_above_that_mixture_meV_per_atom": 65}, "structure": {"cell": {"a": 8.469, "b": 7.557, "c": 9.314, "beta": 119.47}, "sites": [["C", "4e", 0.0803, 0.1346, 0.1147], ["C", "4e", 0.0838, 0.5635, 0.412], ["C", "4e", 0.1633, 0.0719, 0.0279], ["C", "4e", 0.1759, 0.6337, 0.3206], ["H", "4e", 0.0822, 0.7075, 0.2102], ["H", "4e", 0.145, 0.2385, 0.2054], ["H", "4e", 0.2353, 0.5275, 0.283], ["H", "4e", 0.2913, 0.1285, 0.051], ["H", "4e", 0.3656, 0.0318, 0.5479], ["H", "4e", 0.4679, 0.6755, 0.6996], ["P", "4e", 0.3613, 0.7231, 0.9466], ["O", "4e", 0.2753, 0.5668, -0.0049], ["O", "4e", 0.4649, 0.6637, 0.8623], ["O", "4e", 0.4973, 0.6763, 0.607]], "relaxed_in": "r²SCAN+rVV10", "before_relaxation": {"source": "a measured one from the Crystallography Open Database", "space_group": "P2_1/c", "cell": {"a": 8.517, "b": 7.74, "c": 9.376, "beta": 118.77}, "sites": [["C", "4e", 0.0725, 0.1388, 0.1051], ["C", "4e", 0.0871, 0.5661, 0.4165], ["C", "4e", 0.1586, 0.0734, 0.0227], ["C", "4e", 0.1825, 0.6378, 0.3286], ["H", "4e", 0.0956, 0.7034, 0.232], ["H", "4e", 0.1232, 0.234, 0.1769], ["H", "4e", 0.2275, 0.5405, 0.2898], ["H", "4e", 0.2674, 0.1245, 0.039], ["H", "4e", 0.36, 0.0204, 0.547], ["H", "4e", 0.4702, 0.679, 0.697], ["P", "4e", 0.3657, 0.724, 0.9534], ["O", "4e", 0.2813, 0.5708, 0.0011], ["O", "4e", 0.4692, 0.6674, 0.8698], ["O", "4e", 0.4964, 0.6767, 0.6111]]}}, "measured": ["Measured at 150 K: a = 8.517 Å, b = 7.740 Å, c = 9.376 Å and β = 118.77° (Shi et al., Crystal Growth & Design, 2008; COD 4503849). The relaxed volume is 4.2% smaller. In the measured cell, the relaxed fractional coordinates put every atom but H within 0.09 Å of its measured place, and every H within 0.25 Å. A measured place of H is often rough, above all where it was found with X-rays, which hardly see H and put it too near the atom that it is bonded to."], "notes_on_the_results": {"notes": ["DFT reaches this structure both by itself and after a learned potential has taken the relaxation's first steps. No distortion of lower symmetry was looked for, except any that an order of spins or orbitals brings, so the crystal may be unstable against one.", "The strongest bonds, judged by their lengths, form separate C₈H₁₂P₂O₆ groups, and the shortest contact between those is H–O at 1.53 Å. Between atoms other than H it is O–O at 2.53 Å.", "No moments survive from a start with parallel spins.", "The band gap is indirect, from the zone-boundary point k = (0.5, 0, 0) to Γ. The least direct gap lies at Γ. Here k is in the reciprocal axes of the conventional cell."]}, "run_times": {"relaxation_and_ground_state": ["The learned potential PET-MAD, first guess at the structure, which DFT may not use (56 atoms): 32 s on 4 vCPUs (AMD EPYC).", "r²SCAN+rVV10 single point, 2 runs (56 atoms, spin-polarised): 10 s (3×3×3 k-mesh) and 11 s (16 k-points) on 16 vCPUs (AMD EPYC).", "r²SCAN+rVV10 relaxation, 4 runs (56 atoms): from 15 s (16 k-points, 8 steps) to 23 s (16 k-points, 14 steps) on 16 vCPUs (AMD EPYC), summing to 75 s.", "r²SCAN+rVV10 single point with band energies, 2 runs (56 atoms, 3×3×3 k-mesh): 19 s (bands at 48 k-points) and 21 s (bands at 76 k-points) on 16 vCPUs (AMD EPYC).", "Together these used 38 vCPU-minutes."]}}